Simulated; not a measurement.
{"subject": "Diffusion of one Ru adatom at an A step (with a square microfacet) of Au(111)", "series": ["Adatoms at an A step (with a square microfacet) of Au(111), in which the adatom changes", "Ru adatoms at an A step (with a square microfacet) of metals' close-packed faces, in which the substrate's metal changes"], "substrate": "The cell has Au₈₀ and one adatom, in 11.60 × 11.96 Å at 90°, and is 24.9 Å high. It was cut from the fcc crystal (a = 4.101 Å in r²SCAN+rVV10), with close-packed rows along x, and its lowest 40 atoms are held. The slab is the vicinal (3 2 2) face, whose straight steps have no kinks and lie only four or five rows apart. The clean slab was relaxed in each semilocal method, also from one random shake, which found nothing lower by over 0.02 eV. No other reconstruction was tried, whatever the real face does.", "method": {"r²SCAN+rVV10": "Plane-wave PAW in the DFT code, with a cutoff of 450 eV (the middle of a smooth one), 3 × 3 k-points centred on Γ, Gaussian smearing of 0.15 eV extrapolated to zero, and a dipole correction. Spin is collinear, with a free moment. Each site and saddle is converged to 0.03 eV/Å on DFT's own forces, and each saddle's DFT curvature along its path is negative or nearly zero, unless a doubt says otherwise. Forces had an SCF tolerance of 1e-6 eV an atom, which is looser than the default. Each energy had the default, and the program's search for lower electronic states.", "PBEsol": "Converged in the same way at its own lattice constant (-0.4%), with a cutoff of 420 eV. Its points began at r²SCAN+rVV10's, and it had no search of its own for other sites or paths.", "RPBE": "Converged in the same way at its own lattice constant (+2.4%), with a cutoff of 420 eV. r²SCAN+rVV10's points didn't give its barriers, so it had a search of its own, from those paths.", "search": "The learned potential PET-MAD-S v1.6.0 and then PET-OMat-S v1.0.0, corrected to this case's 38 r²SCAN+rVV10 points, proposed the structures. From 18 unlike places it found 6 sites and traced 5 paths between sites, and 3 exchanges with one surface atom, of which DFT followed the lowest if it came within about 0.6 eV of the hops. Every energy here is DFT's, but which sites a saddle joins, and the stability of each point in other directions, rest on that corrected potential.", "left_out": "The energies have no zero-point or thermal part, and no spin–orbit coupling. The cell is neutral, and the surface has no defects but those named."}, "known_errors": ["Against 5 measured barriers along steps, r²SCAN+rVV10's median error is 35% (0.27 eV), and against 10 measured Ehrlich–Schwoebel barriers it is 0.15 eV (120% of their mean size), with 0.68 eV the worst. PBEsol's are 39% and 136%, and RPBE's 30% and 98%. Always guessing the median measured value would err by 18% and 0.05 eV (44%), so both miss our marks. It was noticed afterwards that one measured descent probably counts from a trap at the step's brink. Counted so, r²SCAN+rVV10's median error falls to 0.10 eV (85%), which still misses. Real steps have kinks, at which descent can be easier. On flat faces, mostly of metals, r²SCAN+rVV10's barriers have a median error of 26% against 87 measurements, which misses our mark of 20%.", "Against 26 measured adsorption energies of metal atoms, nearly all on metals, r²SCAN+rVV10's median error is 26% (0.53 eV; always guessing the measured median gives 15%), and it binds too strongly in 21. That misses our mark of 10%.", "A harder search from other starts, begun on another potential, was made for 7 random cases of this sort (1 slower one had not ended, and may do worse). It changed none of 27 barriers by over 0.03 eV, and 1 more had a value in only one of the searches. Rearranged structures are only met by chance, and it met one over 0.1 eV below the usual search's lowest in none of those cases.", "In 4 random cases at steps, one more layer with a finer k-mesh and more vacuum changed barriers by a mean of 0.02 eV (4% of their mean size) and at most 0.05 eV, and adsorption energies by a mean of 0.01 eV (1% or less of their mean size) and at most 0.01 eV. It changed one case's Ehrlich–Schwoebel barriers by more, from +0.09 to -0.06 eV by a hop, and from -0.07 to -0.16 by exchange. Wider terraces weren't tried. "], "meanings": "An adsorption energy is from the clean slab and the free atom, and is negative where the atom binds. The terrace's hop runs along the step, between the first and second rows behind the edge's own. A barrier for descending counts from the lowest site at the brink, or from the terrace's if the brink has none. An Ehrlich–Schwoebel barrier is the descent's saddle less that of the terrace's hop. In an exchange the adatom takes the place of an atom of the edge, and pushes it out to the step's foot. Exchange on the terrace and along the foot isn't covered, though on some (100) faces it is the terrace's easier move.", "doubts": ["Some of these results are doubtful; see the notes after them."], "energies_eV": {"barrier for hopping on the terrace": {"PBEsol": 0.154}, "barrier for hopping along the step's foot": {"r²SCAN+rVV10": 0.643, "PBEsol": 0.785, "RPBE": 0.638}, "barrier for descending by a hop": {"r²SCAN+rVV10": 0.586, "PBEsol": 0.751, "RPBE": 0.538}, "barrier for descending by exchange": {"r²SCAN+rVV10": 0.011, "PBEsol": 0.003, "RPBE": 0.005}, "energy at the step's foot, from the terrace": {"r²SCAN+rVV10": -1.059, "PBEsol": -1.22, "RPBE": -0.885}, "adsorption energy at the step's foot": {"r²SCAN+rVV10": -4.269, "PBEsol": -4.838, "RPBE": -3.41}, "adsorption energy in the rearranged structure": {"r²SCAN+rVV10": -4.738}}, "agreement_between_methods": ["The barrier for hopping along the step's foot spans 0.147 eV among these 3 methods, or 21% of their mean size.", "The adsorption energy at the step's foot spans 1.428 eV among these 3 methods, or 34% of their mean size.", "Of descent by a hop and descent by exchange, descent by exchange is lower in r²SCAN+rVV10, PBEsol and RPBE.", "They agree on the sign of each energy that more than one of them gives."], "rates_per_second": {"about": "At 25, 100, 250 and 400 °C, for crossing one copy of that saddle from the site that its barrier counts from, by transition-state theory with no tunnelling or recrossing. Every method takes r²SCAN+rVV10's prefactors, which treat the adatom alone, on a held slab, as a quantum harmonic oscillator. The prefactors haven't been checked against measurements, and an error of 0.1 eV in a barrier changes a rate 49-fold at 25 °C and 5.6-fold at 400 °C.", "hopping on the terrace": {"prefactor": "2.3e12, 2.3e12, 2.3e12, 2.3e12 (from vibrations of 2.0, 3.6 and 4.7 THz at the site, and 3.3 and 4.5 THz across the saddle)", "note": "The barrier is under 3 kT from 400 °C in PBEsol. The motion is then no longer by separate hops, and the rate is only a scale.", "r²SCAN+rVV10": "2.4e9, 9.6e9, 4.6e10, 1.1e11", "PBEsol": "5.7e9, 1.9e10, 7.5e10, 1.6e11", "RPBE": "1.7e9, 7.2e9, 3.8e10, 9.4e10", "fastest_over_slowest": "3.3, 2.6, 2, 1.7"}, "hopping along the step's foot": {"prefactor": "4.2e12, 4.2e12, 4.2e12, 4.2e12 (from vibrations of 3.9, 3.9 and 4.4 THz at the site, and 3.4 and 4.7 THz across the saddle)", "r²SCAN+rVV10": "5.7e1, 8.7e3, 2.7e6, 6.4e7", "PBEsol": "2.3e-1, 1.0e2, 1.1e5, 5.5e6", "RPBE": "6.9e1, 1.0e4, 3.0e6, 7.0e7", "fastest_over_slowest": "3.1e2, 97, 26, 13"}, "descending by a hop": {"prefactor": "2.8e12, 2.7e12, 2.7e12, 2.7e12 (from vibrations of 2.2, 4.3 and 4.5 THz at the site, and 3.6 and 4.4 THz across the saddle)", "r²SCAN+rVV10": "3.4e2, 3.3e4, 6.2e6, 1.1e8", "PBEsol": "5.6e-1, 2.0e2, 1.6e5, 6.5e6", "RPBE": "2.2e3, 1.5e5, 1.8e7, 2.6e8", "fastest_over_slowest": "4.0e3, 7.5e2, 1.1e2, 39"}, "descending by exchange": {"prefactor": "2.3e12, 2.3e12, 2.3e12, 2.3e12 (assumed to be that for hopping on the terrace, so these rates may be tenfold off or more)", "note": "The barrier is under 3 kT from 25 °C in r²SCAN+rVV10, PBEsol and RPBE. The motion is then no longer by separate hops, and the rate is only a scale.", "r²SCAN+rVV10": "1.5e12, 1.6e12, 1.8e12, 1.9e12", "PBEsol": "2.0e12, 2.1e12, 2.1e12, 2.2e12", "RPBE": "1.9e12, 1.9e12, 2.0e12, 2.1e12", "fastest_over_slowest": "1.4, 1.3, 1.2, 1.1"}}, "sites_and_saddles_in_r²SCAN+rVV10": {"terrace site": {"nearest_neighbours_A": "2 Au at 2.59, 1 Au at 2.81, 1 Au at 2.88", "distance_beyond_the_edge's_row_A": -4.77, "height_over_the_edge's_row_A": 2.02, "most_displaced_atom_of_the_slab": "Au, by 0.23 Å", "adatom's_Bader_charge_e": 0.47, "adatom's_Hirshfeld_moment_muB": 2.8, "cell's_moment_muB": 2.78, "change_in_the_work_function_eV": -0.45, "atoms_around_the_adatom_A": "Ru 0.00 0.00 0.00; Au 1.64 -0.35 -1.97; Au -1.64 -0.35 -1.97; Au 0.00 -2.58 -1.13; Au 0.00 2.02 -2.05; Au 2.95 -2.72 -1.32; Au -2.95 -2.72 -1.32; Au 2.94 2.09 -2.26; Au -2.94 2.09 -2.26"}, "saddle on the terrace": {"nearest_neighbours_A": "1 Au at 2.59, 1 Au at 2.60, 1 Au at 2.71", "distance_beyond_the_edge's_row_A": -3.28, "height_over_the_edge's_row_A": 2.04, "most_displaced_atom_of_the_slab": "Au, by 0.32 Å", "adatom's_Bader_charge_e": 0.47, "adatom's_Hirshfeld_moment_muB": 2.86, "cell's_moment_muB": 2.91, "change_in_the_work_function_eV": -0.51, "adatom's_rough_share_of_the_motion_along_the_path": 0.57, "atoms_around_the_adatom_A": "Ru 0.00 0.00 0.00; Au -1.23 -1.49 -1.72; Au 0.46 1.18 -2.27; Au 1.87 -1.25 -1.52; Au -2.47 1.04 -2.07; Au 0.42 -3.71 -1.33; Au 3.33 1.10 -2.16"}, "site at the brink": {"energy_over_the_terrace_site_eV": -0.045, "nearest_neighbours_A": "1 Au at 2.55, 1 Au at 2.57, 1 Au at 2.79, 1 Au at 2.82", "distance_beyond_the_edge's_row_A": -0.89, "height_over_the_edge's_row_A": 1.74, "most_displaced_atom_of_the_slab": "Au, by 0.67 Å", "adatom's_Bader_charge_e": 0.45, "adatom's_Hirshfeld_moment_muB": 2.75, "cell's_moment_muB": 2.79, "change_in_the_work_function_eV": -0.43, "atoms_around_the_adatom_A": "Ru 0.00 0.00 0.00; Au 0.84 -1.84 -1.54; Au -0.99 1.37 -1.93; Au 1.95 1.06 -1.68; Au -2.17 -1.14 -1.40; Au 3.58 -1.28 -1.50; Au -0.81 -1.29 -3.85"}, "saddle of the descent by a hop": {"energy_over_the_terrace_site_eV": 0.541, "nearest_neighbours_A": "2 Au at 2.56", "distance_beyond_the_edge's_row_A": 1.14, "height_over_the_edge's_row_A": 1.68, "most_displaced_atom_of_the_slab": "Au, by 0.20 Å", "adatom's_Bader_charge_e": 0.42, "adatom's_Hirshfeld_moment_muB": 3.0, "cell's_moment_muB": 3.12, "change_in_the_work_function_eV": -0.55, "adatom's_rough_share_of_the_motion_along_the_path": 0.88, "atoms_around_the_adatom_A": "Ru 0.00 0.00 0.00; Au -1.64 0.72 -1.84; Au 1.64 0.72 -1.84; Au 0.00 3.08 -2.18; Au 1.44 -1.67 -3.49; Au -1.44 -1.67 -3.49"}, "saddle of the descent by exchange": {"energy_over_the_terrace_site_eV": -0.034, "nearest_neighbours_A": "1 Au at 2.54, 1 Au at 2.57, 1 Au at 2.76, 1 Au at 2.78", "distance_beyond_the_edge's_row_A": -0.72, "height_over_the_edge's_row_A": 1.57, "most_displaced_atom_of_the_slab": "Au, by 1.00 Å, with its neighbours 1 Ru at 2.54, 1 Au at 2.66, 1 Au at 2.72, 1 Au at 2.75 Å", "adatom's_Bader_charge_e": 0.46, "adatom's_Hirshfeld_moment_muB": 2.73, "cell's_moment_muB": 2.8, "change_in_the_work_function_eV": -0.36, "adatom's_rough_share_of_the_motion_along_the_path": 0.27, "atoms_around_the_adatom_A": "Ru 0.00 0.00 0.00; Au -1.08 -1.88 -1.34; Au 1.01 1.55 -1.78; Au 2.24 -0.97 -1.28; Au -1.94 1.21 -1.58; Au 0.79 -1.10 -3.66; Au -3.67 -1.07 -1.32"}, "site at the step's foot": {"energy_over_the_terrace_site_eV": -1.059, "nearest_neighbours_A": "2 Au at 2.64, 2 Au at 2.70, 1 Au at 2.86", "distance_beyond_the_edge's_row_A": 2.31, "height_over_the_edge's_row_A": -0.16, "most_displaced_atom_of_the_slab": "Au, by 0.24 Å", "adatom's_Bader_charge_e": 0.46, "adatom's_Hirshfeld_moment_muB": 2.48, "cell's_moment_muB": 2.4, "change_in_the_work_function_eV": -0.16, "atoms_around_the_adatom_A": "Ru 0.00 0.00 0.00; Au -1.59 -0.18 -2.10; Au 1.59 -0.18 -2.10; Au 1.50 2.24 -0.19; Au -1.50 2.24 -0.19; Au 0.00 -2.50 -1.38; Au 0.00 2.24 -2.63; Au 2.92 -2.60 -1.52; Au -2.92 -2.60 -1.52"}, "saddle along the step's foot": {"energy_over_the_terrace_site_eV": -0.416, "nearest_neighbours_A": "1 Au at 2.56, 1 Au at 2.76, 2 Au at 2.78", "distance_beyond_the_edge's_row_A": 3.11, "height_over_the_edge's_row_A": -0.17, "most_displaced_atom_of_the_slab": "Au, by 0.43 Å", "adatom's_Bader_charge_e": 0.5, "adatom's_Hirshfeld_moment_muB": 2.74, "cell's_moment_muB": 2.69, "change_in_the_work_function_eV": -0.26, "adatom's_rough_share_of_the_motion_along_the_path": 0.7, "atoms_around_the_adatom_A": "Ru 0.00 0.00 0.00; Au 0.00 0.62 -2.49; Au 0.00 2.74 -0.36; Au -1.45 -1.84 -1.49; Au 1.45 -1.84 -1.49; Au -2.91 0.53 -2.01; Au 2.91 0.53 -2.01; Au -2.88 2.89 -0.41; Au 2.88 2.89 -0.41"}, "rearranged structure": {"energy_over_the_terrace_site_eV": -1.528, "nearest_neighbours_A": "2 Au at 2.72, 1 Au at 2.76, 2 Au at 2.78, 1 Au at 2.80, 1 Au at 2.87, 1 Au at 2.89, 1 Au at 2.92", "distance_beyond_the_edge's_row_A": -2.38, "height_over_the_edge's_row_A": -0.08, "most_displaced_atom_of_the_slab": "Au, by 2.77 Å, with its neighbours 1 Ru at 2.76, 1 Au at 2.77, 1 Au at 2.79, 1 Au at 2.82, 1 Au at 2.86, 1 Au at 2.87, 1 Au at 2.96, 1 Au at 3.18 Å", "adatom's_Bader_charge_e": 0.47, "adatom's_Hirshfeld_moment_muB": 1.97, "cell's_moment_muB": 2.07, "change_in_the_work_function_eV": -0.01, "atoms_around_the_adatom_A": "Ru 0.00 0.00 0.00; Au 1.48 0.17 -2.28; Au -1.49 0.16 -2.27; Au 1.41 -2.27 0.66; Au -1.45 -2.30 0.59; Au -1.43 2.38 -0.20; Au 1.42 2.40 -0.21; Au 2.86 0.08 0.28; Au -2.87 0.07 0.30; Au 0.01 -2.31 -1.79; Au -0.01 2.62 -2.75; Au 2.90 -2.37 -1.78; Au -2.90 -2.39 -1.82"}}, "clean_surface": {"work_function_eV": {"r²SCAN+rVV10": 5.18, "PBEsol": 5.22, "RPBE": 4.96}}, "free_atom": {"moment_muB": {"r²SCAN+rVV10": 4.0, "PBEsol": 4.0, "RPBE": 4.0}}, "notes_on_the_results": {"doubts": ["The search met a structure in which the atom has gone beneath the surface, or displaced or reacted with its atoms, and which is 0.47 eV lower in r²SCAN+rVV10 and 0.66 eV lower in RPBE. So any barriers are those of a metastable adatom, and the barrier to that structure, which wasn't calculated, may be lower."]}, "run_times": ["r²SCAN+rVV10 relaxation of a bulk metal in the DFT code (1 atoms): 8 s on 8 vCPUs (AMD EPYC).", "r²SCAN+rVV10 relaxation of a clean slab (80 atoms): 955 s on 16 vCPUs (Intel Xeon).", "search for sites and paths on the learned potential PET-MAD-S v1.6.0 (81 atoms): 526 s on 8 vCPUs (Intel Xeon).", "r²SCAN+rVV10 single points that steer the search in the DFT code, 10 runs (81 atoms): 324 to 981 s each on 16 vCPUs (AMD EPYC, Intel Xeon, Intel Xeon 6975P-C).", "search for sites and paths on the learned potential PET-OMat-S v1.0.0, corrected to the DFT points so far, 12 runs (81 atoms): 206 to 763 s each on 8 vCPUs (AMD EPYC).", "r²SCAN+rVV10 points that settle a minimum, and its search for lower states, in the DFT code, 4 runs (81 atoms): 617 to 2,152 s each on 16 vCPUs (Intel Xeon, Intel Xeon 6975P-C).", "r²SCAN+rVV10 points that settle a saddle, and its search for lower states, in the DFT code, 4 runs (81 atoms): 1,268 to 1,907 s each on 16 vCPUs (AMD EPYC, AMD EPYC 9755, Intel Xeon).", "r²SCAN+rVV10 single point of a clean slab, with the search for lower states, in the DFT code (80 atoms): 1,278 s on 16 vCPUs (Intel Xeon).", "r²SCAN+rVV10 states of a free atom in the DFT code (1 atoms): 40 s on 8 vCPUs (AMD EPYC).", "r²SCAN+rVV10 single points for the adatom's vibrations in the DFT code, 6 runs (81 atoms): 924 to 2,926 s each on 16 vCPUs (AMD EPYC, Intel Xeon).", "PBEsol relaxation of a bulk metal in the DFT code (1 atoms): 7 s on 8 vCPUs (AMD EPYC).", "PBEsol relaxation of a clean slab, 2 runs (80 atoms): 139 to 552 s each on 16 vCPUs (Intel Xeon).", "PBEsol single point of a clean slab, with the search for lower states, in the DFT code (80 atoms): 407 s on 16 vCPUs (AMD EPYC).", "PBEsol states of a free atom in the DFT code (1 atoms): 14 s on 8 vCPUs (AMD EPYC).", "PBEsol points that settle a minimum, and its search for lower states, in the DFT code, 3 runs (81 atoms): 595 to 1,040 s each on 16 vCPUs (AMD EPYC, Intel Xeon).", "PBEsol points that settle a saddle, and its search for lower states, in the DFT code, 4 runs (81 atoms): 855 to 2,797 s each on 16 vCPUs (Intel Xeon).", "RPBE relaxation of a bulk metal in the DFT code (1 atoms): 7 s on 8 vCPUs (AMD EPYC).", "RPBE relaxation of a clean slab, 2 runs (80 atoms): 68 to 495 s each on 16 vCPUs (AMD EPYC, Intel Xeon).", "RPBE single point of a clean slab, with the search for lower states, in the DFT code (80 atoms): 672 s on 16 vCPUs (Intel Xeon).", "RPBE states of a free atom in the DFT code (1 atoms): 16 s on 8 vCPUs (AMD EPYC).", "RPBE points that settle a minimum, and its search for lower states, in the DFT code, 6 runs (81 atoms): 530 to 4,692 s each on 16 vCPUs (AMD EPYC, Intel Xeon).", "RPBE points that settle a saddle, and its search for lower states, in the DFT code, 7 runs (81 atoms): 606 to 4,415 s each on 16 vCPUs (AMD EPYC, Intel Xeon).", "RPBE single points that steer the search in the DFT code, 5 runs (81 atoms): 137 to 510 s each on 16 vCPUs (AMD EPYC, Intel Xeon).", "RPBE single points that steer the search in the DFT code (81 atoms): 12 s on one H100.", "RPBE points that settle a minimum, and its search for lower states, in the DFT code (81 atoms): 41 s on one H100.", "RPBE points that settle a saddle, and its search for lower states, in the DFT code (81 atoms): 59 s on one H100."]}